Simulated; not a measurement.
{"formula": "Hf3VRu2", "space_group": "P4/mmm", "property": "Bader charges", "method": {"name": "r²SCAN, with Bader's analysis of the density", "program": "our DFT code", "known_error": "In our tests on over 100 crystals, our DFT code's and VASP's mean charges of an element differed by 0.01 e in the median, and by about 0.3 e at most, in perchlorates, where our DFT code's match a calculation with all the electrons."}, "notes": ["Sites are numbered by element in the order of the structure's list, and are given only where an element's atoms differ by 0.05 e or more.", "A Bader charge is not an oxidation state: in a salt it's usually smaller, and in an alloy it also counts how the atoms share the space.", "Our own script averages the atoms' charges, and gives any maximum of the density on a bond between two like atoms of a non-metal or metalloid to those atoms.", "Electrons between the atoms, as in an electride, count as an atom's unless the density has a maximum there.", "The values leave out spin–orbit coupling.", "The remaining notes are on the crystal's structure and ground state.", "r²SCAN can give a metal moments that are too large, or that the real one lacks, and can choose the wrong order."], "structure": {"cell": {"a": 3.259, "c": 9.858}, "sites": [["Hf", "1a", 0, 0, 0], ["Hf", "2g", 0, 0, 0.3252], ["V", "1d", 0.5, 0.5, 0.5], ["Ru", "2h", 0.5, 0.5, 0.1638]], "relaxed_in": "r²SCAN", "starting_structure": "a calculated one from the Alexandria database"}, "values": {"mean_charges_e": {"Hf": 1.31, "V": -0.47, "Ru": -1.73}, "charges_of_unlike_sites_e": {"Hf1": 1.58, "Hf2": 1.17}, "mean_basin_volumes_Å3": {"Hf": 14.4, "V": 17.8, "Ru": 21.9}}, "ground_state": {"method": "r²SCAN", "program": "our DFT code", "energy_above_hull_meV_per_atom": 0, "magnetic_order": "antiferromagnetic"}, "run_times": {"this_property": ["Our DFT code, r²SCAN single point with Bader charges (12 atoms, 512 k-points, spin-polarised): 40 s on 16 vCPUs (AMD EPYC)."]}}